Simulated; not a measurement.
{"formula": "MgGa2S4", "space_group": "C2/c", "property": "relaxed structure and ground state", "method": {"name": "r²SCAN+D3", "program": "dft", "in_general": "The crystal is relaxed with density functional theory in a plane-wave PAW code, using r²SCAN+D3, with spin. That is r²SCAN, a meta-GGA functional, with the D3(BJ) correction for dispersion forces. DFT starts from a learned potential's guess (PET-MAD or PET-OMat) where that lies near the starting structure, and from the starting structure too where the guess goes far. A few collinear magnetic orders are tried wherever a moment survives, and the relaxation keeps the starting symmetry unless such an order lowers it. All this is at 0 K, for perfectly ordered crystals, without zero-point energy, spin–orbit coupling or a Hubbard U. D3 adds an attraction between pairs of atoms, whose strength goes by their elements and their numbers of neighbours. It is used with Becke–Johnson damping and without its three-body term. D4 has one, but its pair terms differ too, since they depend on charges and have other fitted numbers. In the binding between layers, chains or molecules, that difference outweighed the triples in about half of 38 crystals that we compared. For some elements the pairs' strength can change abruptly with the number of neighbours, which put steps of up to 75 meV per atom in the energies of their measured crystals as we scaled the cells. Such steps turned up with Cr, Mn, Fe, Co, Ni, Ge, Mo, Tc, Ru, Pd, In, Sn, W, Re, Tl and Pb, though seldom with some of them."}, "values": {"volume_Å3_per_atom": 20.59, "density_g_per_cm3": 3.36, "formation_energy_eV_per_atom": -1.098, "band_gap_eV": 2.71, "least_direct_gap_eV": 2.71, "magnetic_order": "none"}, "structure": {"cell": {"a": 12.714, "b": 22.509, "c": 6.379, "beta": 108.68}, "sites": [["Mg", "4e", 0, 0.0436, 0.25], ["Mg", "4e", 0, 0.2176, 0.25], ["Mg", "4e", 0, 0.8702, 0.25], ["Ga", "8f", 0.1846, 0.2995, 0.8539], ["Ga", "8f", 0.208, 0.375, 0.3811], ["Ga", "8f", 0.2116, 0.4597, 0.8818], ["S", "8f", 0.1076, 0.044, 0.9813], ["S", "8f", 0.1089, 0.1316, 0.4811], ["S", "8f", 0.1163, 0.3014, 0.4875], ["S", "8f", 0.1275, 0.2163, 0.9951], ["S", "8f", 0.1258, 0.3819, -0.0007], ["S", "8f", 0.1335, 0.4593, 0.4983]], "relaxed_in": "r²SCAN+D3", "starting_structure": "a calculated one from the Materials Project", "before_relaxation": {"space_group": "C2/c", "cell": {"a": 12.826, "b": 22.622, "c": 6.414, "beta": 108.61}, "sites": [["Mg", "4e", 0, 0.0444, 0.25], ["Mg", "4e", 0, 0.2186, 0.25], ["Mg", "4e", 0, 0.8706, 0.25], ["Ga", "8f", 0.1857, 0.2995, 0.855], ["Ga", "8f", 0.2096, 0.3751, 0.3837], ["Ga", "8f", 0.2137, 0.4597, 0.8844], ["S", "8f", 0.1067, 0.0437, 0.9813], ["S", "8f", 0.1083, 0.1322, 0.481], ["S", "8f", 0.1168, 0.3023, 0.4896], ["S", "8f", 0.1277, 0.2167, 0.9953], ["S", "8f", 0.1288, 0.3819, 0.0024], ["S", "8f", 0.1364, 0.4594, 0.5014]]}}, "notes_on_the_results": {"notes": ["Relaxed MgGa₂S₄: space group C2/c, 42 atoms in the primitive cell, 20.59 Å³ per atom, 3.36 g/cm³", "Neighbours: Mg1 has 6 S (2 at 2.51, 2 at 2.58 and 2 at 2.59 Å) [MgS₆ octahedron, angles 80 to 100°]. Mg2 and Mg3 have 6 S at 2.53 to 2.69 Å [MgS₆ octahedron, angles 81 to 96°]. Ga1, Ga2 and Ga3 have 4 S at 2.18 to 2.35 Å [GaS₄ tetrahedron, angles 97 to 119°]. S1 and S2 have 1 Ga at 2.18 to 2.22 Å and 3 Mg at 2.51 to 2.59 Å. S3 has 2 Ga at 2.22 and 2.25 Å (105° apart) and 1 Mg at 2.57 Å. S4 has 2 Ga at 2.29 and 2.30 Å (83° apart) and 2 Mg at 2.64 and 2.69 Å. S5 and S6 have 3 Ga at 2.30 to 2.35 Å. The shortest Ga–Ga distance is 3.04 Å and Mg–Mg 3.73 Å.", "Formation energy: −1.098 eV per atom, from hcp Mg (space group P6_3/mmc), α-Ga (space group Cmce) and orthorhombic S₈ (space group Fddd).", "Magnetism: no moments survive from a start with parallel spins.", "Band gap (r²SCAN+D3): 2.71 eV, direct, at Γ."]}, "run_times": {"this_calculation": ["The learned potential PET-MAD, first guess at the structure, which DFT may not use (42 atoms): 14 s on 4 vCPUs (AMD EPYC).", "r²SCAN+D3 single point, 2 runs (42 atoms): 12 s (45 k-points) and 21 s (12 k-points, spin-polarised) on 16 vCPUs (AMD EPYC).", "r²SCAN+D3 relaxation (42 atoms, 12 k-points, 6 steps): 16 s on 16 vCPUs (AMD EPYC).", "r²SCAN+D3 single point with band energies, 2 runs (42 atoms, 12 k-points): 16 s (bands at 6 k-points) and 34 s (bands at 58 k-points) on 16 vCPUs (AMD EPYC).", "s-dftd3, D3 dispersion energies at several volumes (42 atoms): 2 s on 4 vCPUs (AMD EPYC).", "Together these used 27 vCPU-minutes."]}}